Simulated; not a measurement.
{"material": "amorphous SiO₂/largely crystalline HfO₂ with an oxide layer of 75% Sn and 25% Nb", "family": "dipole layers between amorphous silica and largely crystalline hafnia", "design": {"dopant": "Sn", "codopant": "Nb", "share": 25}, "added_cations_1e14_per_cm2": {"Nb": 1.81, "Sn": 5.44}, "method": "Learned potentials made this structure. NEP89 quenched the two films, and PET-MAD relaxed them, and then, with every mass set to 25 u, melted the middle of the stack at 5000 K, held it at 3200 K for 4.5 ps, cooled it to 1400 K in 9 ps and then to 100 K, and relaxed it. r²SCAN at 500 eV (PAW, Γ point, dipole correction) then relaxed it for up to 12 steps, towards 0.12 eV/Å. Atoms tagged 0 stayed where the potentials put them, and those tagged 2 moved as one body. The undoped stacks' and crystalline oxides' values were calculated beforehand in the DFT code, with the same PAW files. A threshold shift is the vacuum step of a blank, which is the same stack with a layer of HfO₂, less this stack's.", "check_against_measurements": "This method missed its check: for six elements, differences between mean shifts were 0.32 V off, where 0.25 was allowed and predicting no change gives 0.44. That supports a large change's direction, and not its size. The other quantities are unchecked. No measured shift was compared for Nb. No measured shift was compared for Sn.", "limits": "There is no silicon channel, gate metal or fixed charge, and the layer was put at the interface by hand. The potentials have no explicit long-range electrostatics. PET-MAD's energies favour large dipoles more than r²SCAN's do, so it probably exaggerates differences between layers. The slab's free faces can set its gap. The melt's height is fixed by an assumed volume for each oxide, which the added thickness mostly repeats.", "note": "This is one small glass. Its step scatters from glass to glass by 0.6 to 1.2 V, depending on the layer, so only the mean of many is a prediction. A state's shares are as the DFT code divides it among the atoms, and another division would give other shares.", "zero_of_the_shifts": "The blank only adds HfO₂ to HfO₂, which should shift nothing, yet its vacuum step lies 0.26 ± 0.05 V from that of the stack with no layer, for an unknown cause. So the zero of these shifts is unsure by about that much, and those from the blank were mostly more negative than the measured ones. This layer's mean shift is negative from the blank and positive from the stack with no layer, so the calculation doesn't show which way it moves a threshold.", "threshold_shift_of_all_cells_V": {"mean": -0.129, "standard_error": 0.076, "cells": 112, "mean_from_the_stack_with_no_layer": 0.129}, "r2SCAN": {"vacuum_step_hafnia_less_silica_eV": -2.534, "slab_gap_eV": 2.947, "highest_filled_state_shares": {"O": 0.96, "Si": 0.03, "Hf": 0.0, "Sn": 0.0, "Nb": 0.0}, "lowest_empty_state_shares": {"O": 0.56, "Si": 0.01, "Hf": 0.07, "Sn": 0.35, "Nb": 0.02}, "threshold_shift_V": 1.431, "largest_force_left_eV_per_angstrom": 0.723, "dopants": {"Nb": {"effective_coordination_number": 4.22, "oxygen_bond_angstrom": 1.887, "share_of_its_oxygens_on_Si": 0.4, "share_of_its_oxygens_on_Hf": 0.2}, "Sn": {"effective_coordination_number": 5.03, "oxygen_bond_angstrom": 2.036, "share_of_its_oxygens_on_Si": 0.33, "share_of_its_oxygens_on_Hf": 0.46}}, "Si_O_Si_bridges": 42, "oxygens_on_one_Si": 12, "O_O_bonds": 0}, "structure_from_the_learned_potentials": {"cell_angstrom": [10.5, 10.5, 29.0], "elements": "O Si O Si O O Si Si O Si O Si O O O O Si O O O O Si Si O O O Si O O O O O Si O O O O Si O O O O Si O O Si Si Si O O O Si O O Si O O O O O O Si Si O O O O O Si Si Si Si O O O O O Hf O Hf O Hf O O O O Hf O O O Hf O O O Hf Hf O O O O O Hf O O O Hf O O O O O Hf Hf Hf Hf Hf Hf O O Hf O O O O Hf Hf O Hf O O Hf O Hf O O O O Hf Hf Hf O O O O Sn O Sn O O Nb O O O O Sn O O O O Nb Sn O O Sn Sn O O O O", "tags": "1100011110000011101010000110011010101000100101000000110010011111111111001212111211112212122112111112212212221221121221222122121222221111221212111111111111111111111111111", "positions_angstrom": [[1.917, 2.693, 16.504], [7.097, 1.147, 10.395], [5.775, 4.204, 5.28], [0.482, 7.724, 5.923], [7.397, 4.171, 7.29], [2.895, 3.81, 9.702], [6.316, 0.829, 13.068], [4.702, 10.227, 15.224], [4.98, 6.828, 12.956], [7.151, 4.893, 5.843], [1.87, 5.605, 8.158], [2.647, 4.184, 8.169], [4.549, 8.046, 6.181], [10.038, 4.964, 7.154], [7.029, 2.463, 9.41], [5.872, 5.761, 10.539], [5.732, 7.066, 9.632], [0.224, 9.252, 5.378], [7.208, 7.842, 9.654], [6.677, 8.81, 7.294], [5.978, 1.347, 11.565], [1.114, 0.074, 5.831], [10.056, 5.0, 5.523], [2.691, 8.866, 8.084], [0.391, 0.531, 7.199], [10.417, 6.656, 11.826], [2.472, 3.782, 11.265], [0.072, 7.45, 7.498], [1.223, 1.496, 5.05], [10.074, 5.689, 9.563], [0.718, 0.799, 11.714], [8.544, 4.627, 5.019], [2.99, 8.824, 9.715], [0.797, 4.043, 5.043], [2.809, 2.257, 11.69], [3.434, 2.932, 5.334], [6.891, 10.368, 9.432], [5.918, 7.465, 6.812], [4.088, 4.281, 7.433], [10.306, 6.548, 5.041], [0.864, 8.574, 13.067], [8.363, 1.619, 7.384], [0.286, 5.98, 8.179], [0.891, 4.188, 11.36], [2.669, 10.062, 5.884], [4.383, 5.351, 13.292], [9.507, 0.617, 8.007], [7.537, 9.067, 8.639], [5.611, 6.534, 8.104], [2.092, 7.518, 5.871], [8.942, 9.605, 8.111], [4.738, 3.371, 6.237], [8.438, 0.878, 11.328], [10.018, 1.069, 9.454], [7.131, 2.637, 7.774], [1.788, 3.089, 7.296], [8.791, 4.52, 11.573], [5.706, 2.26, 7.007], [6.842, 6.506, 5.875], [0.446, 0.268, 15.059], [5.134, 0.926, 14.202], [9.917, 0.33, 10.896], [0.536, 8.128, 11.578], [4.455, 8.078, 9.933], [3.299, 4.812, 12.193], [7.372, 1.866, 13.77], [2.219, 5.824, 17.042], [2.909, 10.36, 10.318], [2.358, 0.703, 11.636], [10.176, 5.236, 11.117], [1.808, 2.898, 5.659], [3.081, 8.616, 6.519], [7.602, 6.924, 12.896], [2.021, 9.093, 23.977], [9.026, 2.787, 20.15], [5.521, 9.09, 23.973], [5.495, 8.079, 20.015], [0.247, 6.803, 19.914], [7.165, 8.243, 18.122], [3.772, 2.693, 23.539], [1.828, 2.959, 19.827], [3.619, 1.796, 19.936], [7.314, 0.242, 18.453], [0.078, 5.512, 18.357], [3.774, 4.163, 22.148], [7.273, 4.161, 22.158], [5.664, 4.169, 18.43], [2.03, 6.65, 23.922], [0.982, 8.032, 18.65], [0.271, 4.166, 22.161], [7.27, 2.688, 23.544], [9.005, 8.019, 19.945], [5.488, 0.279, 20.288], [9.02, 6.649, 23.929], [3.99, 6.815, 19.52], [0.27, 1.557, 19.861], [7.731, 8.489, 15.013], [5.974, 6.864, 15.618], [2.163, 5.828, 20.097], [2.025, 3.841, 23.969], [7.275, 1.436, 21.958], [5.46, 9.635, 18.471], [3.779, 6.691, 21.963], [0.263, 1.44, 21.963], [7.704, 4.326, 15.397], [5.524, 5.28, 22.446], [0.269, 9.411, 22.164], [7.274, 6.689, 21.967], [4.623, 5.802, 17.876], [3.77, 9.411, 22.157], [9.019, 3.84, 23.977], [8.961, 4.213, 18.736], [0.609, 7.161, 16.794], [3.772, 7.942, 23.55], [8.938, 9.529, 18.58], [0.271, 7.944, 23.557], [9.021, 5.281, 22.453], [2.071, 8.017, 15.635], [5.522, 1.397, 23.909], [7.271, 7.941, 23.553], [3.77, 1.436, 21.958], [9.084, 0.248, 20.344], [7.273, 9.408, 22.159], [5.522, 6.647, 23.923], [7.915, 7.118, 16.41], [0.27, 2.693, 23.547], [5.517, 2.81, 19.958], [5.522, 0.025, 22.44], [0.273, 6.692, 21.972], [9.019, 9.092, 23.981], [2.019, 0.028, 22.446], [5.518, 3.839, 23.97], [7.229, 6.947, 19.815], [6.542, 9.718, 12.971], [10.48, 0.406, 18.163], [8.951, 5.51, 20.339], [2.019, 1.401, 23.914], [9.019, 0.028, 22.447], [7.245, 1.644, 19.872], [2.024, 5.282, 22.447], [2.905, 10.458, 12.948], [9.017, 1.398, 23.92], [2.003, 0.475, 20.356], [5.554, 5.494, 20.187], [1.86, 9.597, 14.374], [3.705, 3.359, 18.294], [0.2, 1.524, 16.498], [3.206, 0.278, 15.672], [8.782, 1.841, 16.173], [7.261, 2.662, 15.501], [0.003, 3.007, 18.028], [7.437, 5.622, 18.201], [5.72, 4.356, 13.168], [3.711, 5.415, 14.765], [3.943, 6.88, 16.14], [7.377, 3.041, 18.215], [4.487, 8.74, 14.672], [9.97, 9.194, 10.893], [5.464, 2.93, 16.449], [6.378, 7.991, 13.822], [7.043, 5.266, 12.023], [9.492, 8.46, 17.005], [4.029, 8.19, 17.898], [3.758, 1.945, 16.696], [1.79, 4.209, 18.16], [5.634, 10.319, 16.515], [1.812, 8.016, 10.523], [3.95, 0.721, 18.286], [9.607, 6.185, 15.97]]}, "structure_after_r2SCAN": {"cell_angstrom": [10.5, 10.5, 29.0], "elements": "O Si O Si O O Si Si O Si O Si O O O O Si O O O O Si Si O O O Si O O O O O Si O O O O Si O O O O Si O O Si Si Si O O O Si O O Si O O O O O O Si Si O O O O O Si Si Si Si O O O O O Hf O Hf O Hf O O O O Hf O O O Hf O O O Hf Hf O O O O O Hf O O O Hf O O O O O Hf Hf Hf Hf Hf Hf O O Hf O O O O Hf Hf O Hf O O Hf O Hf O O O O Hf Hf Hf O O O O Sn O Sn O O Nb O O O O Sn O O O O Nb Sn O O Sn Sn O O O O", "tags": "1100011110000011101010000110011010101000100101000000110010011111111111001212111211112212122112111112212212221221121221222122121222221111221212111111111111111111111111111", "positions_angstrom": [[1.966, 2.96, 16.356], [7.063, 1.15, 10.338], [5.775, 4.204, 5.28], [0.482, 7.724, 5.923], [7.397, 4.171, 7.29], [2.901, 3.854, 9.716], [6.25, 0.79, 12.934], [4.636, 10.398, 15.245], [4.928, 6.917, 12.961], [7.151, 4.893, 5.843], [1.87, 5.605, 8.158], [2.647, 4.184, 8.169], [4.549, 8.046, 6.181], [10.038, 4.964, 7.154], [7.04, 2.494, 9.403], [5.882, 5.81, 10.603], [5.731, 7.081, 9.637], [0.224, 9.252, 5.378], [7.21, 7.853, 9.661], [6.677, 8.81, 7.294], [5.888, 1.334, 11.448], [1.114, 0.074, 5.831], [10.056, 5.0, 5.523], [2.691, 8.866, 8.084], [0.391, 0.531, 7.199], [10.44, 6.692, 11.867], [2.443, 3.833, 11.267], [0.072, 7.45, 7.498], [1.223, 1.496, 5.05], [10.075, 5.748, 9.576], [0.698, 0.794, 11.715], [8.544, 4.627, 5.019], [2.99, 8.846, 9.716], [0.797, 4.043, 5.043], [2.759, 2.303, 11.683], [3.434, 2.932, 5.334], [6.862, 10.38, 9.374], [5.918, 7.465, 6.812], [4.088, 4.281, 7.433], [10.306, 6.548, 5.041], [0.772, 8.678, 13.138], [8.363, 1.619, 7.384], [0.286, 5.98, 8.179], [0.862, 4.221, 11.356], [2.669, 10.062, 5.884], [4.321, 5.446, 13.316], [9.507, 0.617, 8.007], [7.537, 9.067, 8.639], [5.611, 6.534, 8.104], [2.092, 7.518, 5.871], [8.942, 9.605, 8.111], [4.738, 3.371, 6.237], [8.395, 0.868, 11.28], [10.031, 1.073, 9.45], [7.131, 2.637, 7.774], [1.788, 3.089, 7.296], [8.764, 4.588, 11.558], [5.706, 2.26, 7.007], [6.842, 6.506, 5.875], [0.347, 0.73, 14.93], [5.099, 0.942, 14.085], [9.888, 0.337, 10.884], [0.526, 8.185, 11.626], [4.451, 8.096, 9.93], [3.241, 4.851, 12.244], [7.36, 1.806, 13.561], [2.063, 6.199, 16.757], [2.905, 10.408, 10.277], [2.343, 0.745, 11.587], [10.164, 5.291, 11.126], [1.808, 2.898, 5.659], [3.081, 8.616, 6.519], [7.602, 6.935, 13.005], [2.037, 9.796, 23.979], [9.174, 3.431, 19.824], [5.537, 9.794, 23.975], [5.523, 8.705, 20.087], [0.26, 7.332, 19.931], [7.124, 8.835, 18.124], [3.788, 3.397, 23.541], [1.755, 3.455, 19.501], [3.641, 2.354, 19.863], [7.288, 0.828, 18.487], [0.349, 5.909, 18.538], [3.79, 4.866, 22.15], [7.289, 4.865, 22.159], [5.583, 4.794, 18.52], [2.046, 7.353, 23.924], [0.917, 8.529, 18.561], [0.286, 4.869, 22.162], [7.286, 3.392, 23.546], [9.015, 8.656, 19.886], [5.457, 0.94, 20.289], [9.036, 7.352, 23.93], [3.955, 7.453, 19.611], [0.26, 2.097, 19.859], [7.602, 8.786, 14.971], [5.933, 7.027, 15.7], [2.172, 6.598, 20.288], [2.04, 4.545, 23.971], [7.291, 2.14, 21.96], [5.414, 10.181, 18.529], [3.795, 7.394, 21.965], [0.279, 2.143, 21.964], [7.888, 4.355, 14.863], [5.54, 5.984, 22.447], [0.284, 10.115, 22.165], [7.29, 7.393, 21.968], [4.36, 6.315, 17.959], [3.785, 10.114, 22.158], [9.035, 4.544, 23.979], [8.943, 4.96, 18.392], [0.49, 7.587, 16.873], [3.788, 8.646, 23.552], [8.919, 10.116, 18.487], [0.286, 8.648, 23.559], [9.037, 5.984, 22.455], [1.924, 8.439, 15.691], [5.538, 2.1, 23.911], [7.287, 8.645, 23.555], [3.786, 2.14, 21.959], [9.065, 0.882, 20.336], [7.289, 10.112, 22.161], [5.538, 7.35, 23.925], [7.715, 7.617, 16.538], [0.285, 3.396, 23.549], [5.469, 3.438, 19.997], [5.538, 0.728, 22.442], [0.289, 7.395, 21.973], [9.035, 9.796, 23.983], [2.035, 0.732, 22.448], [5.534, 4.542, 23.972], [7.233, 7.575, 19.855], [6.417, 9.679, 12.78], [10.431, 1.034, 18.104], [8.93, 6.145, 20.236], [2.035, 2.104, 23.916], [9.035, 0.732, 22.449], [7.296, 2.314, 19.809], [2.04, 5.985, 22.449], [2.896, 10.502, 12.905], [9.033, 2.102, 23.922], [2.028, 1.077, 20.378], [5.526, 6.115, 20.214], [1.681, 9.933, 14.336], [3.754, 3.79, 18.098], [0.043, 2.029, 16.317], [3.167, 0.541, 15.627], [8.546, 1.963, 16.125], [7.198, 2.81, 15.174], [-0.171, 3.767, 17.356], [7.213, 6.243, 18.245], [5.656, 4.433, 13.214], [3.694, 5.618, 14.797], [3.849, 7.189, 16.084], [7.292, 3.697, 18.203], [4.464, 8.853, 14.801], [9.942, 9.206, 10.904], [5.498, 3.16, 16.168], [6.333, 8.06, 13.779], [7.041, 5.294, 12.094], [9.419, 8.938, 16.928], [3.978, 8.742, 18.015], [3.807, 2.249, 16.565], [1.764, 4.534, 17.773], [5.576, 10.633, 16.52], [1.82, 8.084, 10.589], [3.938, 1.196, 18.266], [9.303, 6.411, 16.614]]}, "run_times": ["melt and quench of 2 cells with the learned potential PET-MAD, 64 runs (169 atoms): 3,264 to 5,570 s each on 4 vCPUs (AMD EPYC, Intel Xeon).", "r²SCAN relaxation, 126 runs (169 atoms): 157 to 1,310 s each on 16 vCPUs (AMD EPYC, Intel Xeon).", "HSE06 single point, 3 runs (169 atoms): 434 to 859 s each on 16 vCPUs (AMD EPYC, Intel Xeon)."]}